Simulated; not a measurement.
{"formula": "Rb2YNp3O12", "space_group": "P-1", "property": "Bader charges", "method": {"name": "r²SCAN+U (U = 1 eV on Np), with Bader's analysis of the density", "program": "our DFT code", "known_error": "In our tests on over 100 crystals, our DFT code's and VASP's mean charges of an element differed by 0.01 e in the median, and by about 0.3 e at most, in perchlorates, where our DFT code's match a calculation with all the electrons."}, "notes": ["Sites are numbered by element in the order of the structure's list, and are given only where an element's atoms differ by 0.05 e or more.", "A Bader charge is not an oxidation state: in a salt it's usually smaller, and in an alloy it also counts how the atoms share the space.", "Our own script averages the atoms' charges, and gives any maximum of the density on a bond between two like atoms of a non-metal or metalloid to those atoms.", "The values leave out spin–orbit coupling.", "The remaining notes are on the crystal's structure and ground state.", "The ground state's moments on neptunium are the spins alone, without the orbital moments that spin–orbit coupling brings. The real moments on neptunium, and their order, may be quite different, or they may vanish.", "With spin–orbit coupling a gap in r²SCAN+U is usually too narrow, so it needn't be nearer the real one than the gap without.", "r²SCAN+U can choose the wrong magnetic order, or give one to a crystal that really has none.", "With a U, an order of the f orbitals can distort a crystal far more than it really does."], "caution": "The crystal's structure or ground state is in some doubt; see the notes after the results.", "structure": {"cell": {"a": 7.692, "b": 7.767, "c": 7.786, "alpha": 61.62, "beta": 62.35, "gamma": 61.89}, "sites": [["Rb", "2i", 0.4746, 0.344, 0.336], ["Y", "1a", 0, 0, 0], ["Np", "1b", 0, 0, 0.5], ["Np", "1c", 0, 0.5, 0], ["Np", "1d", 0.5, 0, 0], ["O", "2i", 0.07, 0.7073, 0.6654], ["O", "2i", 0.0797, 0.6635, 0.0565], ["O", "2i", 0.0837, 0.0507, 0.6642], ["O", "2i", 0.3011, 0.3253, 0.9243], ["O", "2i", 0.3169, 0.9341, 0.3035], ["O", "2i", 0.3392, 0.9253, 0.9321]], "relaxed_in": "r²SCAN+U (U = 1 eV on Np)", "starting_structure": "a calculated one from the Alexandria database"}, "values": {"mean_charges_e": {"Rb": 0.92, "Y": 2.3, "Np": 2.91, "O": -1.07}, "charges_of_unlike_sites_e": {"Np1": 2.98, "Np2": 2.86, "Np3": 2.87, "O1": -1.02, "O2": -1.1, "O3": -1.04, "O4": -1.09, "O5": -1.08, "O6": -1.11}, "mean_basin_volumes_Å3": {"Rb": 31.4, "Y": 12.6, "Np": 14.0, "O": 17.5}}, "ground_state": {"method": "r²SCAN+U", "program": "our DFT code", "energy_above_hull_meV_per_atom": 62, "magnetic_order": "ferrimagnetic"}, "notes_on_the_results": {"notes": ["The basins leave out 5% of the cell, where the density is under 0.001 electrons per bohr³.", "The remaining notes are on the crystal's structure and ground state.", "The crystal's relaxation moved far from the starting structure.", "The crystal's relaxation began in space group R-3m with 18 atoms in the primitive cell, and didn't keep that symmetry.", "Its opposed Np moments are equal, as in an antiferromagnet, and it counts as ferrimagnetic only because no symmetry relates their sites."]}, "run_times": {"this_property": ["Our DFT code, r²SCAN+U single point with Bader charges (18 atoms, 144 k-points, spin-polarised): 2.4 min on 16 vCPUs (Intel Xeon)."]}}